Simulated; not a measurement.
{"formula": "Sm2InGe2", "space_group": "P4/mbm", "property": "electric field gradients and quadrupole couplings", "method": {"name": "r²SCAN", "program": "our DFT code", "known_error": "In our tests on 74 crystals, 83 quadrupole couplings of various elements lay typically 10% from the measured ones, and within 25% four times in five, though small ones can be far off."}, "notes": ["The gradients are for atoms at rest. Vzz is the tensor's principal value of largest size. A coupling is the size of eQVzz/h, for the isotope's tabulated quadrupole moment Q (Stone, IAEA, INDC(NDS)-0833, 2021).", "Spin–orbit coupling is left out, which can move the gradients at and beside In. In our tests it moved some heavy elements' by next to nothing, and Bi's in Bi₂Se₃ by over half.", "In our tests on five metals of lanthanides with 4f in the core, each relaxed in both codes, our DFT code's and VASP's gradients at atoms other than the lanthanide and Pt differed by up to a quarter, and small ones and their asymmetries by more.", "Any hyperfine field from the 4f moments of Sm is left out.", "The remaining notes are on the crystal's structure and ground state.", "Sm is calculated as trivalent, with its 4f electrons held in the core, so their moment and levels are left out. Its PAW file is pslibrary's, regenerated with an added f projector that was set by agreement with VASP."], "caution": "Some of these results are doubtful; see the notes after them.", "structure": {"cell": {"a": 7.458, "c": 4.288}, "sites": [["Sm", "4g", 0.1795, 0.6795, 0], ["In", "2b", 0, 0, 0.5], ["Ge", "4h", 0.3811, 0.8811, 0.5]], "relaxed_in": "r²SCAN", "starting_structure": "a measured one from the Crystallography Open Database"}, "values": {"sites": {"Sm": {"Vzz_1e21_V_per_m2": null}, "In": {"Vzz_1e21_V_per_m2": -8.47, "asymmetry": 0.0, "Vzz_axis": "along c", "isotope": "115In", "quadrupole_coupling_size_MHz": 158, "highest_NQR_line_MHz": 26.4}, "Ge": {"Vzz_1e21_V_per_m2": -11.2, "asymmetry": 0.12, "isotope": "73Ge", "quadrupole_coupling_size_MHz": 53.2, "highest_NQR_line_MHz": 8.86}}}, "ground_state": {"method": "r²SCAN", "program": "our DFT code", "energy_above_hull_meV_per_atom": 0, "magnetic_order_without_4f_moments": "none"}, "notes_on_the_results": {"notes": ["In 10²¹ V/m², Vzz comes out as +9.82 (asymmetry 0.44) at Sm. That isn't given as a value, since the 4f electrons are frozen as a round shell, which leaves out their own gradient.", "By Löwdin's projections, In's p orbital along the axis of Vzz holds 0.83 electrons, and the two across it 0.61 each on average. These counts move charge from anions to cations, so they compare only between sites with like neighbours, and to about 0.03 electron. In our tests such counts followed large changes of a gradient, but not always those of about 10%.", "At Ge, a coarser mesh of k-points may change the gradient by up to a quarter, or by 0.04 × 10²¹ V/m² where it is small."]}, "run_times": {"this_property": ["Our DFT code, r²SCAN single point with electric field gradients, 2 runs (10 atoms): 9 s (784 k-points) and 16 s (1,664 k-points) on 16 vCPUs (AMD EPYC).", "Our DFT code, r²SCAN single point (10 atoms, 384 k-points): 19 s on 4 vCPUs (AMD EPYC).", "Together these used 7.9 vCPU-minutes."]}}